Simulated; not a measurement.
{"fragment": "HI", "formula": "HI", "covered_by": "I*, 8 in the cell, or 6.9 a nm²", "face": "NiSi₂(111)", "about": "Part of a network of reactions for the thermal atomic layer deposition of NiSi2 on itself. The slab was cut from the crystal at rev-vdW-DF2's lattice (a = 5.437 Å), and is 10.9 Å thick, with its lowest 50% of atoms held and Si outermost. In rev-vdW-DF2 it had the lowest surface energy of 18 endings of 9 low-index faces that aren't polar, each in its smallest cell, at chemical potentials midway between those of the film's equilibria with its two neighbouring solids. In rev-vdW-DF2's tests of this slab with Cl, CO and an adatom, a finer k-mesh than the energies' moved an energy of adsorption by up to 0.02 eV (2.5%), a wider cell (where the site was the same) by 0.009 eV (1.1%), and more held layers by 0.01 eV (1.2%), where the percentages are of those energies' mean size.", "method": "Plane-wave PAW DFT in our DFT code. rev-vdW-DF2 made the structures and vibrations, from starts that learned potentials proposed, and r²SCAN+rVV10, optB88-vdW and RPBE are single points on those structures. optB88-vdW is close kin to rev-vdW-DF2, so their agreement shows little. RPBE has no dispersion, so it binds large fragments too weakly, to the slab and to each other. A star marks what is adsorbed. Energies are electronic, with no zero-point energy unless they say so. PET-MAD ran with D3 dispersion. The slab is Ni36Si72, with its lowest 54 atoms held, in a cell of 1.15 nm² by 30 Å, with a dipole correction. Its k-mesh is 2×2 shifted for structures and 3×3 shifted for energies, which are extrapolated from a Gaussian smearing of 0.2 eV. Each energy had a search for lower electronic states. rev-vdW-DF2's also tested for a magnet, and the other methods have spin only where it found one. In a bond or a structure the slab's atoms are marked (s) and the layer's (l), and z is from the slab's highest atom under the layer alone. Atoms count as bonded within 1.22 times the sum of their covalent radii plus 0.1 Å, and hollows of different stacking aren't told apart. Wavenumbers are with the slab held still, so by the reduced mass the stretch of a bond to one of its atoms is too low, by up to about half where that atom is much the lighter. The layer is held still too, so the stretch of a heavy atom's bond to one of its light atoms can be several times too low. The layer's copies are spectators, and whatever the equation names is added to them. Every structure has that same count, which stay whole on the slab but are arranged anew, and its energy is taken against the layer alone, as its own search arranged it, which needn't be the lowest way. What is added can squeeze the spectators into the rest of a small cell, which can cost more than on a wide face at this coverage. Only a metal atom that is added, bare or in a complex, may bond to spectators, and not if one of its ligands is their like. Any other bond to one counts as another species, and so as another step. Whether such a layer would form, or last at a process's temperature, isn't tested here.", "the_layer_alone_in_rev-vdW-DF2": {"copies_by_their_bonds": {"I to 1 Si": 8}}, "known_errors": ["Against 9 binding energies of H, O and small molecules on Ru, Rh and Ir, derived from measurements, the mean absolute error was 0.33 eV (29% of the mean size) in rev-vdW-DF2, 0.49 (43%) in r²SCAN+rVV10, 0.33 (29%) in optB88-vdW and 0.29 (25%) in RPBE. In rev-vdW-DF2, all of them were too strong. RPBE's error is mostly that of NH₃ and two alkanes, which it binds too weakly or not at all. In rev-vdW-DF2, 7 differences between them of over 0.2 eV (0.61 on average) were 25% off, and 100% had the right sign. So rev-vdW-DF2 missed our pass mark (0.2 eV and 25%, with differences under 50% off and 85% right in sign). Trends between faces are barely tested. No measured case had a halogen, a precursor or a large ligand, or was on Mo or a compound.", "That check is of clean faces. Among spectators only two values were checked, water's binding among O on Ru and CO's barrier to burning among O on Rh (with 0.44 of a layer, against the measured 0.5), and the mean absolute error was 0.18 eV (20% of the mean size) in rev-vdW-DF2, 0.33 (37%) in r²SCAN+rVV10, 0.18 (21%) in optB88-vdW and 0.27 (30%) in RPBE. These are too few for a pass.", "A lower arrangement may exist. A fragment that is no step's reactant has seldom had such a start.", "Of 161 random states and tops on covered faces, a search twice as long from another seed found one lower by over 0.1 eV for 29 (18%), by 1.12 eV at most, and only a higher one for 25. It found one for 1 of the 2 that had none.", "In 14 random cases with no spin in the narrower cells, VASP's r²SCAN+rVV10 gave the saddles' heights over their two ends within 0.008 eV of this program's on average (1.0% of their mean size), and 0.04 eV at worst."], "search": "The learned potential PET-MAD relaxed 65 starts, and then 32 changes to the lowest. Some were set aside, as it bonded to a spectator (34 starts); it broke up (4 starts). Another learned potential relaxed the lowest again. DFT relaxed 4 of the proposed structures.", "reaction": "HI(g) → HI*", "its_energy_eV": {"covered": {"rev-vdW-DF2": -0.32, "r²SCAN+rVV10": -0.38, "optB88-vdW": -0.39, "RPBE": 0.2, "range": "0.59 eV, 183% of their mean size (0.07 eV without RPBE)", "signs": "differ, but only by RPBE's"}}, "in_rev-vdW-DF2": {"bonded": "it lies clear of the slab", "bonds_to_the_slab_Å": "none, and the nearest contact is 2.88 Å", "own_bonds_Å": {"I1–H2": 1.64}, "bader_charge_e": -0.01, "bader_charges_e": {"I1": 0.04, "H2": -0.05}, "work_function_eV": {"the_layer_alone": 4.98, "with_it": 5.01}, "wavenumbers_cm-1": "19 29 29 205 207 2063", "to_the_nearest_spectators_Å": ["I1–I(l) 4.29", "I1–I(l) 4.29", "I1–I(l) 4.29"], "structure_Å": "I1 0.00 0.00 4.49; H2 0.00 0.00 2.85; I(l) 1.89 3.27 2.46; I(l) -1.89 -3.27 2.46; I(l) -1.89 3.27 2.46"}, "notes": ["So that value says nothing of the layer's effect, and isn't given."], "doubts": ["Some of these results are doubtful; see the notes after them."], "notes_on_the_results": {"doubts": ["In rev-vdW-DF2 2 of 4 starts of HI* didn't stay as they were. The lowest of those bonded to a spectator, or changed or pushed off one, 0.08 eV below the given state, which may be short-lived."]}, "run_times": ["a search for a fragment's layers with the learned potential PET-MAD (119 atoms): 1,634 s on 16 vCPUs (AMD EPYC).", "anneals by molecular dynamics, and relaxations with a learned potential, and not DFT (116 atoms): 94 s on one shared H100.", "relaxations with a learned potential, and not DFT, 2 runs (116 to 118 atoms): 1 s each on one shared H100.", "rev-vdW-DF2 relaxation of a slab in our DFT code, 5 runs (116 to 118 atoms): 81 to 166 s each on 16 vCPUs (AMD EPYC, Intel Xeon).", "rev-vdW-DF2 single point on a slab in our DFT code, with a search for lower electronic states, 4 runs (116 to 118 atoms): 25 to 636 s each on 16 vCPUs (AMD EPYC).", "a search for a fragment's poses with the learned potential PET-MAD (110 atoms): 210 s on 16 vCPUs (AMD EPYC).", "a search for a fragment's poses among spectators with the learned potential PET-MAD (118 atoms): 638 s on 16 vCPUs (Intel Xeon).", "r²SCAN+rVV10 single point on a slab in our DFT code, with a search for lower electronic states, 2 runs (116 to 118 atoms): 200 to 409 s each on 16 vCPUs (AMD EPYC, Intel Xeon).", "optB88-vdW single point on a slab in our DFT code, with a search for lower electronic states, 2 runs (116 to 118 atoms): 90 to 198 s each on 16 vCPUs (Intel Xeon).", "RPBE single point on a slab in our DFT code, with a search for lower electronic states, 2 runs (116 to 118 atoms): 49 to 100 s each on 16 vCPUs (AMD EPYC, Intel Xeon).", "rev-vdW-DF2 force constants of an adsorbate by finite differences in our DFT code (118 atoms): 316 s on 16 vCPUs (Intel Xeon)."]}